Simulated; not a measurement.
{"formula": "Y(SeO3)F", "space_group": "P2_1/c", "property": "dielectric response", "method": {"name": "r²SCAN perturbation theory, at 0 K", "program": "dft", "known_error": "In our tests against measurements, in r²SCAN, electronic permittivities of main-group and closed-shell compounds were typically 4% too high (65 crystals), and static ones under 20 were 4% off (85, mostly measured at room temperature)."}, "notes": ["The indices and the reflectance, at normal incidence, hold well below the gap and above the vibrations, and the polarisability is by Clausius and Mossotti's relation. A single permittivity is a mean over directions, and the single index and the reflectance follow from the mean electronic permittivity. The principal indices are listed lowest first, and the birefringence is their spread.", "Tensors have x along a and y in the plane of a and b, and a Born tensor is that of the atom at its site's listed position, with a row for each direction of the field. An element's sites are numbered in the structure's order.", "The listed frequencies are harmonic, at Γ and transverse, with each degenerate set given once. Stability away from Γ wasn't calculated.", "The remaining notes are on the crystal's structure and ground state.", "The gap in r²SCAN is typically 20 to 30% too narrow, by our tests."], "values": {"static_permittivity": 10.5, "electronic_permittivity": 3.39, "ionic_permittivity": 7.11, "refractive_index": 1.84, "principal_refractive_indices": [1.764, 1.839, 1.918], "birefringence": 0.154, "reflectance_below_the_gap": 0.088, "electronic_polarisability_Å3_per_formula_unit": 8.56, "static_permittivity_tensor": [[12.1, 0, 0.11], [0, 11.5, 0], [0.11, 0, 7.96]], "electronic_permittivity_tensor": [[3.66, 0, -0.09], [0, 3.38, 0], [-0.09, 0, 3.13]], "born_charges_e": [{"site": "Y", "mean": 4.03, "tensor": [[4.41, 0.01, 0.06], [0.06, 3.9, -0.23], [-0.24, 0.24, 3.79]]}, {"site": "Se", "mean": 2.93, "tensor": [[3.52, 0.11, -0.43], [0.28, 2.9, 0.3], [-0.22, 0.35, 2.36]]}, {"site": "O1", "mean": -1.93, "tensor": [[-1.99, 0.18, -0.48], [0.69, -1.94, 0.75], [-0.32, 0.31, -1.86]]}, {"site": "O2", "mean": -1.81, "tensor": [[-2.1, -0.62, -0.29], [-0.7, -2.4, 0.05], [0.13, 0.46, -0.91]]}, {"site": "O3", "mean": -1.79, "tensor": [[-2.85, 0.37, 0.94], [0.2, -1.1, -0.32], [0.36, -0.29, -1.43]]}, {"site": "F", "mean": -1.43, "tensor": [[-0.99, 0.04, 0.19], [0.07, -1.36, 0.26], [0.29, 0.12, -1.94]]}], "infrared_active_frequencies_cm-1": [97, 116, 124, 124, 135, 141, 145, 150, 183, 197, 207, 219, 242, 244, 260, 276, 280, 306, 333, 337, 370, 392, 417, 442, 468, 473, 479, 638, 677, 735, 742, 815, 820], "permittivity_that_each_adds": [0.0, 0.5, 0.37, 0.71, 0.49, 0.02, 0.75, 0.02, 0.04, 0.02, 0.01, 0.14, 1.36, 0.2, 0.02, 0.18, 0.17, 0.11, 0.18, 0.12, 0.09, 0.48, 0.01, 0.19, 0.03, 0.16, 0.11, 0.23, 0.06, 0.02, 0.23, 0.07, 0.02], "other_optical_frequencies_cm-1": [68, 87, 110, 112, 122, 132, 138, 138, 161, 180, 184, 185, 202, 221, 223, 238, 254, 259, 275, 278, 317, 355, 355, 373, 394, 423, 447, 469, 474, 484, 644, 680, 745, 754, 820, 839], "highest_polar_longitudinal_frequency_cm-1": 872}, "structure": {"cell": {"a": 6.589, "b": 6.911, "c": 7.193, "beta": 98.97}, "sites": [["Y", "4e", 0.1407, 0.1399, 0.324], ["Se", "4e", 0.3522, 0.6181, 0.2893], ["O", "4e", 0.1761, 0.032, 0.6495], ["O", "4e", 0.1781, 0.6957, 0.7804], ["O", "4e", 0.488, 0.1848, 0.3602], ["F", "4e", 0.166, 0.1167, 0.0241]], "relaxed_in": "r²SCAN", "starting_structure": "a calculated one from the Materials Project"}, "ground_state": {"method": "r²SCAN", "program": "dft", "energy_above_hull_meV_per_atom": 3, "magnetic_order": "none"}, "notes_on_the_results": {"notes": ["Of the 7.11 that the ions add to the mean permittivity, 1.36 comes from the vibration at 242 cm⁻¹ (kinetic energy 49% O and 41% Y), 0.75 from that at 145 cm⁻¹ (42% O, 27% Y and 25% F) and 0.71 from that at 124 cm⁻¹ (72% F and 11% Y). The lowest vibration that adds 0.1 or more is at 116 cm⁻¹ (54% F, 24% O and 13% Y), and adds 0.50. The polar vibrations' mean frequency, weighted by what each adds and taken over inverse squares, is 180 cm⁻¹.", "The lowest optical vibration's kinetic energy is 44% Se, 36% Y and 18% O, and the highest one's 88% O and 12% Se.", "The structure's symmetry forbids piezoelectricity."]}, "run_times": {"this_property": ["r²SCAN DFPT Γ-point phonons, permittivity and Born charges with their ground state (24 atoms, 36 k-points, further k-points of its own for the field's response): 63 s on 16 vCPUs (AMD EPYC)."]}}